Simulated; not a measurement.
{"formula": "IrSnAs", "space_group": "P2_1/c", "property": "electric field gradients and quadrupole couplings", "method": {"name": "r²SCAN", "program": "dft", "known_error": "These runs use's own PAW data, which differ from the ground state's."}, "notes": ["The gradients are for atoms at rest. Vzz is the tensor's principal value of largest size. A coupling is the size of eQVzz/h, for the isotope's tabulated quadrupole moment Q (Stone, IAEA, INDC(NDS)-0833, 2021).", "Spin–orbit coupling is left out, which can move the gradients at and beside Ir and Sn. In our tests it moved some heavy elements' by next to nothing, and Bi's in Bi₂Se₃ by over half."], "caution": "Some of these results are doubtful; see the notes after them.", "values": {"sites": {"Ir": {"Vzz_1e21_V_per_m2": -2.68, "asymmetry": 0.98, "isotope": "191Ir", "quadrupole_coupling_size_MHz": 52.8, "highest_NQR_line_MHz": 30.3}, "Sn": {"Vzz_1e21_V_per_m2": 20.7, "asymmetry": 0.16}, "As": {"Vzz_1e21_V_per_m2": -8.41, "asymmetry": 0.32, "isotope": "75As", "quadrupole_coupling_size_MHz": 63.3, "highest_NQR_line_MHz": 32.2}}}, "structure": {"cell": {"a": 6.424, "b": 6.31, "c": 6.497, "beta": 112.39}, "sites": [["Ir", "4e", 0.2057, 0.0165, 0.1958], ["Sn", "4e", 0.3577, 0.6334, 0.1212], ["As", "4e", 0.1514, 0.1329, 0.8251]], "relaxed_in": "r²SCAN", "starting_structure": "a calculated one from the Alexandria database"}, "ground_state": {"method": "r²SCAN", "program": "dft", "energy_above_hull_meV_per_atom": 81, "magnetic_order": "none"}, "notes_on_the_results": {"notes": ["At Ir, a coarser mesh of k-points changes the gradient by 6%.", "By Löwdin's projections in the DFT code, Ir's d orbitals hold 8.10 electrons, and dxy + dx²−y² − (dxz + dyz)/2 − dz² is −0.12, with z along the axis of Vzz. These counts move charge from anions to cations, so they compare only between sites with like neighbours, and to about 0.03 electron. A positive imbalance makes Vzz more positive, but uneven p orbitals, which aren't counted, often outweigh it.", "The gradient at Ir is less sure than the known error says.", "At Sn and As, a coarser mesh of k-points may change the gradient by up to a quarter, or by 0.04 × 10²¹ V/m² where it is small.", "Where the asymmetry is near 1, Vzz's sign and axis say little."]}, "run_times": {"this_property": ["r²SCAN single point with electric field gradients (12 atoms, 720 k-points): 50 s on 16 vCPUs (Intel Xeon).", "r²SCAN single point with electric field gradients on a coarser k-mesh as a check (12 atoms, 352 k-points): 92 s on 4 vCPUs (Intel Xeon).", "r²SCAN single point (12 atoms, 352 k-points): 39 s on 16 vCPUs (Intel Xeon).", "Together these used 30 vCPU-minutes."]}}